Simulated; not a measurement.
{"formula": "TlTmSe2", "space_group": "R-3m", "property": "phonon spectrum", "method": {"name": "harmonic phonons by finite displacements in r²SCAN+rVV10", "program": "Our DFT code for the forces and phonopy 4.13 for the interpolation, with our own scripts for the force constants and sums", "known_error": "In our tests of r²SCAN on insulators without moments, the highest optical frequency at Γ, without any longitudinal shift, was typically 1.3% from the measured one (91 crystals) and the entropy at 298 K 1.2% (62), with nine in ten within about 6 and 4%, but one soft polar mode was 30% too low."}, "notes": ["The force constants are from frozen waves at 8 distinct wavevectors, on a superlattice that is at least 16 Å across.", "The LO–TO splitting is from Born charges and ε∞ found by perturbation theory in our DFT code with r²SCAN.", "The optical frequencies at Γ are without the shift of the longitudinal modes.", "The sums over the modes are given whether or not the crystal survives to each temperature, and leave out anharmonicity and thermal expansion.", "The sums also lack the part of the 4f electrons that are held in the core.", "An instability between the calculated wavevectors could be missed, as could a weak one to a uniform strain.", "The Debye temperature is that of a Debye spectrum with the same mean frequency, and can lie far from the usual one, which rests on the sound waves.", "The dispersion's lines are in the reciprocal axes of the conventional cell, and run from Γ up to the wave that doubles the primitive cell. A point with * is interpolated, which is least sure for the lowest branches, and can make a real mode imaginary. At ζ = 0 the longitudinal modes have their shift for that direction.", "Wavevectors q are in the reciprocal axes of the conventional cell.", "The vibrations are calculated without spin–orbit coupling, which can shift them with such heavy atoms.", "Our tests of these vibrations against measurement had no crystal with a partly filled 4f shell in the core.", "The remaining notes are on the crystal's structure and ground state.", "Tm is calculated as trivalent, with its 4f electrons held in the core, so their moment and levels are left out. Its PAW file is pslibrary's, regenerated with an added f projector that was set by agreement with VASP.", "Tm's empty 4f level may really lie below the conduction band, and narrow the gap.", "The gap in r²SCAN+rVV10 is typically 20 to 30% too narrow, by our tests.", "With spin–orbit coupling a gap in r²SCAN+rVV10 is usually too narrow, so it needn't be nearer the real one than the gap without.", "The ground state's values with spin–orbit coupling are our DFT code's without it, plus the changes that VASP finds in r²SCAN, since our DFT code can't add it with our PAW files that hold 4f electrons in the core."], "caution": "The crystal's structure or ground state is in some doubt; see the notes after the results.", "structure": {"cell": {"a": 4.073, "c": 23.109}, "sites": [["Tl", "3a", 0, 0, 0], ["Tm", "3b", 0, 0, 0.5], ["Se", "6c", 0, 0, 0.2342]], "relaxed_in": "r²SCAN+rVV10", "starting_structure": "a calculated one from the Materials Project"}, "values": {"has_imaginary_modes": false, "highest_frequency_cm-1": 202, "optical_frequencies_at_gamma_cm-1": [43, 43, 67, 128, 128, 134, 134, 167, 171], "highest_longitudinal_frequency_at_gamma_cm-1": 202, "frequencies_at_zone_boundary_cm-1": {"q = (0, 0, 3/2)": [33, 33, 36, 36, 62, 71, 131, 131, 131, 131, 174, 201], "q = (0, 1/2, 1)": [36, 36, 46, 69, 71, 113, 133, 133, 139, 148, 150, 170], "q = (1/2, 0, 1/2)": [38, 39, 54, 70, 71, 111, 121, 128, 137, 154, 167, 168]}, "dispersion_cm-1": {"(ζ, 0, 0)": {"ζ = 0": [0, 0, 0, 43, 47, 67, 128, 134, 134, 167, 171, 192], "ζ = 3/8*": [37, 40, 49, 66, 70, 105, 129, 133, 136, 149, 159, 177], "ζ = 3/4": [27, 32, 43, 55, 65, 84, 131, 134, 142, 155, 158, 174], "ζ = 9/8*": [30, 33, 43, 46, 55, 70, 130, 133, 136, 145, 171, 190], "ζ = 3/2": [36, 36, 46, 69, 71, 113, 133, 133, 139, 148, 150, 170]}, "(ζ, ζ, 0)": {"ζ = 0": [0, 0, 0, 43, 47, 67, 128, 134, 134, 167, 171, 192], "ζ = 1/6*": [33, 39, 46, 63, 69, 88, 133, 136, 144, 149, 157, 179], "ζ = 1/4": [37, 40, 47, 66, 85, 107, 134, 138, 141, 149, 153, 168], "ζ = 1/3*": [36, 47, 47, 68, 104, 104, 128, 132, 140, 156, 158, 165], "ζ = 1/2": [36, 36, 46, 69, 71, 113, 133, 133, 139, 148, 150, 170]}, "(0, 0, ζ)": {"ζ = 0": [0, 0, 0, 43, 43, 99, 128, 128, 134, 134, 171, 202], "ζ = 3/8*": [11, 11, 18, 43, 43, 96, 128, 128, 134, 134, 171, 202], "ζ = 3/4*": [20, 20, 35, 41, 41, 90, 129, 129, 133, 133, 172, 201], "ζ = 9/8*": [28, 28, 39, 39, 51, 80, 130, 130, 132, 132, 173, 201], "ζ = 3/2": [33, 33, 36, 36, 62, 71, 131, 131, 131, 131, 174, 201]}}, "density_of_states": {"bin_width_cm-1": 20, "percent_of_modes": [0, 14, 14, 13, 4, 5, 20, 19, 10, 2, 0]}, "mean_frequency_cm-1": 103, "mean_frequency_by_element_cm-1": {"Tl": 44, "Tm": 101, "Se": 134}, "debye_temperature_of_the_mean_frequency_K": 198, "widest_gap_cm-1": 8, "branch_groups": [{"branches": 6, "range_cm-1": [0, 113], "kinetic_energy_percent": {"Tl": 50, "Tm": 32, "Se": 18}}, {"branches": 6, "range_cm-1": [121, 202], "kinetic_energy_percent": {"Se": 82, "Tm": 18}}], "zero_point_energy_meV_per_atom": 19.2, "vibrational_free_energy_meV_per_atom": {"50 K": 17, "100 K": 9, "200 K": -22, "298 K": -64, "600 K": -239, "1000 K": -531}, "vibrational_entropy_J_per_K_mol_atoms": {"50 K": 9.5, "100 K": 21.3, "200 K": 36.7, "298 K": 46.3, "600 K": 63.5, "1000 K": 76.2}, "isochoric_heat_capacity_J_per_K_mol_atoms": {"50 K": 13.2, "100 K": 20.3, "200 K": 23.6, "298 K": 24.3, "600 K": 24.8, "1000 K": 24.9}, "isochoric_specific_heat_at_298_K_J_per_g_K": 0.183, "mean_on_site_force_constant_N_per_m": {"Tl": 26, "Tm": 119, "Se": 89}, "rms_displacement_along_one_axis_at_298_K_Å": {"Tl": 0.148, "Tm": 0.092, "Se": 0.095}, "rms_displacement_along_one_axis_at_0_K_Å": {"Tl": 0.045, "Tm": 0.035, "Se": 0.043}, "rms_displacement_by_axis_at_298_K_Å": {"Tl": {"c": 0.15, "perpendicular to c": 0.147}, "Tm": {"c": 0.101, "perpendicular to c": 0.087}, "Se": {"c": 0.097, "perpendicular to c": 0.094}}}, "ground_state": {"method": "r²SCAN+rVV10", "program": "our DFT code", "energy_above_hull_meV_per_atom": 0, "magnetic_order_without_4f_moments": "none"}, "notes_on_the_results": {"notes": ["The zone's boundary is listed only where a wave doubles the cell. The softest mode there has 99% of its kinetic energy on Tl, and moves the atoms mostly perpendicular to c. Tl moves furthest.", "The remaining notes are on the crystal's structure and ground state.", "The ground state's band edges weren't searched for again with spin–orbit coupling, so its gap with that may be too wide."]}, "run_times": {"this_property": ["Our DFT code, r²SCAN+rVV10 single point, 7 runs (4 atoms, 256 k-points): 10 to 47 s each on 4 vCPUs (AMD EPYC), summing to 3.5 min.", "Our DFT code, r²SCAN+rVV10 single point, 27 runs: from 9 s (8 atoms, 128 k-points) to 34 s (16 atoms, 64 k-points) on 16 vCPUs (AMD EPYC), summing to 9.5 min.", "Our DFT code, r²SCAN DFPT permittivity and Born charges with their ground state (4 atoms, 196 k-points, 256-point k-mesh for the field's response in a reduced basis, 2,376-point k-mesh for the sum of the electric susceptibility): 4.4 min on 4 vCPUs (AMD EPYC).", "phonopy, phonon spectrum and thermal properties from given force constants (4 atoms): 2 s on 4 vCPUs (AMD EPYC).", "phonopy, phonon density of states from given force constants (4 atoms): 2 s on 4 vCPUs (AMD EPYC).", "phonopy, phonon dispersion from given force constants (4 atoms): 2 s on 4 vCPUs (AMD EPYC).", "Together these used 3.1 vCPU-hours."]}}